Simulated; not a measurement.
{"formula": "HgCdTeS", "space_group": "R3m", "property": "phonon spectrum", "method": {"name": "harmonic phonons by finite displacements in r²SCAN+rVV10", "program": "Our DFT code for the forces and phonopy 4.13 for the interpolation, with our own scripts for the force constants and sums", "known_error": "In our tests of r²SCAN, 11 of 136 crystals with a measured structure had an imaginary mode, and in 7 crystals whose lowest mode was at 20i to 73i cm⁻¹, VASP's lay within 9 cm⁻¹ of it."}, "notes": ["The electrons are smeared by 0.15 eV, which weakens any anomaly that comes from the Fermi surface.", "The zone's boundary is listed only where a wave doubles the cell.", "The k-points can move a metal's low modes far: in our tests a denser mesh raised one by half in one metal, and made a large imaginary one real in another.", "A negative frequency is an imaginary one.", "Wavevectors q are in the reciprocal axes of the conventional cell.", "The values leave out spin–orbit coupling."], "caution": "Some of these results are doubtful; see the notes after them.", "structure": {"cell": {"a": 4.377, "c": 21.51}, "sites": [["Hg", "3a", 0, 0, 0], ["Cd", "3a", 0, 0, 0.482], ["Te", "3a", 0, 0, 0.6137], ["S", "3a", 0, 0, 0.1185]], "relaxed_in": "r²SCAN+rVV10", "starting_structure": "a calculated one from the Alexandria database"}, "values": {"has_imaginary_modes": null, "highest_frequency_cm-1": 265, "optical_frequencies_at_gamma_cm-1": [21, 21, 100, 123, 123, 136, 210, 210, 241], "frequencies_at_zone_boundary_cm-1": {"q = (0, 1/2, 1)": [-4, 20, 30, 46, 101, 123, 138, 140, 153, 227, 239, 249], "q = (1/2, 0, 1/2)": [7, 31, 47, 50, 94, 115, 139, 144, 152, 228, 250, 254], "q = (0, 0, 3/2)": [14, 14, 29, 29, 64, 82, 124, 124, 155, 211, 211, 265]}, "dispersion_cm-1": {"(ζ, 0, 0)": {"ζ = 0": [0, 0, 0, 21, 21, 100, 123, 123, 136, 210, 210, 241], "ζ = 3/8*": [3, 26, 45, 46, 92, 113, 136, 141, 149, 225, 244, 248], "ζ = 3/4*": [12, 20, 42, 50, 86, 94, 132, 139, 147, 218, 231, 253], "ζ = 9/8*": [6, 24, 31, 39, 62, 90, 126, 129, 149, 213, 216, 256], "ζ = 3/2": [-4, 20, 30, 46, 101, 123, 138, 140, 153, 227, 239, 249]}, "(ζ, ζ, 0)": {"ζ = 0": [0, 0, 0, 21, 21, 100, 123, 123, 136, 210, 210, 241], "ζ = 1/24*": [-4, 4, 18, 24, 33, 100, 124, 125, 136, 210, 212, 241], "ζ = 1/6*": [13, 20, 41, 51, 83, 104, 134, 139, 141, 223, 234, 245], "ζ = 1/4*": [16, 29, 41, 71, 93, 110, 140, 143, 149, 233, 245, 247], "ζ = 1/3*": [13, 28, 42, 83, 97, 109, 141, 145, 151, 239, 244, 247], "ζ = 1/2": [-4, 20, 30, 46, 101, 123, 138, 140, 153, 227, 239, 249]}, "(0, 0, ζ)": {"ζ = 0": [0, 0, 0, 21, 21, 100, 123, 123, 136, 210, 210, 241], "ζ = 3/8*": [7, 7, 21, 22, 22, 98, 123, 123, 139, 210, 210, 245], "ζ = 3/4*": [11, 11, 25, 25, 41, 93, 124, 124, 146, 210, 210, 253], "ζ = 9/8*": [14, 14, 28, 28, 56, 87, 124, 124, 153, 211, 211, 261], "ζ = 3/2": [14, 14, 29, 29, 64, 82, 124, 124, 155, 211, 211, 265]}}, "density_of_states": {"bin_width_cm-1": 20, "percent_of_modes": [10, 12, 9, 3, 9, 6, 10, 15, 0, 0, 3, 9, 13, 0], "percent_imaginary": 0.3}, "mean_frequency_cm-1": null, "zero_point_energy_meV_per_atom": null, "vibrational_entropy_J_per_K_mol_atoms": null, "isochoric_heat_capacity_J_per_K_mol_atoms": null}, "ground_state": {"method": "r²SCAN+rVV10", "program": "our DFT code", "energy_above_hull_meV_per_atom": 85, "magnetic_order": "none"}, "notes_on_the_results": {"notes": ["The force constants are from frozen waves at 4 distinct wavevectors, on a superlattice that is at least 8 Å across. The softest waves were calculated again with more k-points. One more wave was calculated, where the interpolation was imaginary.", "It isn't settled whether any mode is imaginary. The lowest calculated mode is 4i cm⁻¹ at q = (0, 1/2, 1). That mode's stiffness is within the calculation's noise of zero. It has 73% of its kinetic energy on Hg and 27% on Te, and moves the atoms mostly perpendicular to c. Hg moves furthest.", "The sums over the modes don't count as values, since they need every mode to be real, which is in doubt. With every imaginary mode, which is 0.3% of all, taken as a real one of the same size, the sums over the zone give a mean frequency of 121 cm⁻¹, a zero-point energy of 22.6 meV per atom, and at 298 K an entropy of 47.3 and a heat capacity of 24.0 J/(K·mol of atoms). The lowest gap in the spectrum runs from 155 to 210 cm⁻¹.", "It's calculated as a metal, without LO–TO splitting, so if the real crystal has a gap, the top of each band of modes may be too low.", "The dispersion's lines are in the reciprocal axes of the conventional cell, and run from Γ up to the wave that doubles the primitive cell. A point with * is interpolated, which is least sure for the lowest branches, and can make a real mode imaginary. On a superlattice under 10 Å across, a low mode with * can be off by half or more, as one was in our test of HfVGe. Here the interpolation may well make the lowest modes too soft.", "The remaining notes are on the crystal's structure and ground state.", "The ground state's bands, in r²SCAN+rVV10, touch or overlap only slightly, and that functional can close a real gap."]}, "run_times": {"this_property": ["Our DFT code, r²SCAN+rVV10 single point (4 atoms, 1,568 k-points): 29 s on 4 vCPUs (AMD EPYC).", "Our DFT code, r²SCAN+rVV10 single point, 58 runs: from 23 s (4 atoms, 1,568 k-points) to 1.9 min (8 atoms, 2,000 k-points) on 16 vCPUs (AMD EPYC), summing to 70 min.", "phonopy, phonon spectrum and thermal properties from given force constants (4 atoms): 2 s on 4 vCPUs (AMD EPYC).", "phonopy, phonon density of states from given force constants (4 atoms): 1 s on 4 vCPUs (AMD EPYC).", "phonopy, phonon dispersion from given force constants (4 atoms): 1 s on 4 vCPUs (AMD EPYC).", "Together these used 19 vCPU-hours."]}}